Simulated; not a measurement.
{"series": "Al0.75Sc0.25N with n Ga on cation sites, in a cell of 48 formula units, as a film at 0% strain", "what_changes": "the number n", "about": "These values are gathered from the members' own records, and the series may have further members that aren't given here. A pair of members is compared in the methods that have both. The methods disagree on it if two put it in opposite orders, each by more than any stated margin, and it's otherwise too close to tell if one is within that margin. Signs are counted likewise. A percentage is null where the mean size is within the margin. Agreement between methods doesn't show that they're right.", "quantities": [{"quantity": "the wurtzite phase's gap, in eV", "methods_and_checks": ["DFT, from structures that the learned potential PET-MAD proposed. Each semilocal functional has its own relaxations, and any other method is a single point on those of r²SCAN+rVV10. A film is a bulk cell, strained from its own composition's stress-free wurtzite phase. The gap counts a defect's level. The nearest checks against measurements follow. The HSE06 gap, against AlScN, AlBN, AlYN and ZnMgO films: 12% off on 13 values (mark 10%); the changes are 39% off; 7 of 8 go the right way. This missed our marks."], "members": [{"member": "n = 0 (Al36Sc12N48)", "r²SCAN+rVV10": 3.93, "r²SCAN": 3.97, "PBEsol": 3.43, "LDA": 3.4, "HSE06": 4.81}, {"member": "n = 4 (Al32Sc12Ga4N48)", "r²SCAN+rVV10": 3.94, "r²SCAN": 3.97, "PBEsol": 3.46, "LDA": 3.43, "HSE06": 4.82}, {"member": "n = 8 (Al28Sc12Ga8N48)", "r²SCAN+rVV10": 3.93, "r²SCAN": 3.95, "PBEsol": 3.43, "LDA": 3.42, "HSE06": 4.79}], "agreement": {"margin": 0.03, "all methods": {"on_each_member's_sign": {"agree": 3, "disagree": 0}, "on_each_pair's_order": {"agree": 0, "disagree": 0, "too_close_to_tell": 3}}, "r²SCAN against r²SCAN+rVV10": {"on_each_member's_sign": {"agree": 3, "disagree": 0}, "on_each_pair's_order": {"agree": 0, "disagree": 0, "too_close_to_tell": 3}, "mean_difference": 0.03, "mean_absolute_difference_as_percent_of_the_mean_size": 0.8, "mean_absolute_difference_in_changes_between_members_as_percent_of_their_mean_size": null}, "PBEsol against r²SCAN+rVV10": {"on_each_member's_sign": {"agree": 3, "disagree": 0}, "on_each_pair's_order": {"agree": 0, "disagree": 0, "too_close_to_tell": 3}, "mean_difference": -0.493, "mean_absolute_difference_as_percent_of_the_mean_size": 12.5, "mean_absolute_difference_in_changes_between_members_as_percent_of_their_mean_size": null}, "LDA against r²SCAN+rVV10": {"on_each_member's_sign": {"agree": 3, "disagree": 0}, "on_each_pair's_order": {"agree": 0, "disagree": 0, "too_close_to_tell": 3}, "mean_difference": -0.517, "mean_absolute_difference_as_percent_of_the_mean_size": 13.1, "mean_absolute_difference_in_changes_between_members_as_percent_of_their_mean_size": null}, "HSE06 against r²SCAN+rVV10": {"on_each_member's_sign": {"agree": 3, "disagree": 0}, "on_each_pair's_order": {"agree": 0, "disagree": 0, "too_close_to_tell": 3}, "mean_difference": 0.873, "mean_absolute_difference_as_percent_of_the_mean_size": 22.2, "mean_absolute_difference_in_changes_between_members_as_percent_of_their_mean_size": null}}}, {"quantity": "the barrier to uniform reversal by the layered hexagonal structure, in meV per formula unit", "methods_and_checks": ["DFT, from structures that the learned potential PET-MAD proposed. Each semilocal functional has its own relaxations, and any other method is a single point on those of r²SCAN+rVV10. A film is a bulk cell, strained from its own composition's stress-free wurtzite phase. A barrier is its top over the starting state, so it leaves out the larger climb from any lower structure on the way. Barriers have no measured values. The nearest checks against measurements follow, for r²SCAN+rVV10. The steepest slope of a uniform reversal's energy against its polarisation, in stress-free cells, against alloy films' coercive fields: 4.0 times as large on 9 values (mark 50%). This missed our marks. In clamped AlScN it's 6 times. Films switch by nuclei and moving walls. That slope's relative changes, against those of coercive fields: the changes are 39% off; 12 of 14 go the right way. This met our marks."], "members": [{"member": "n = 0 (Al36Sc12N48)", "r²SCAN+rVV10": 282.2, "r²SCAN": 291.5, "PBEsol": 240.2, "LDA": 236.5, "HSE06": 280.0}, {"member": "n = 4 (Al32Sc12Ga4N48)", "r²SCAN+rVV10": 307.5, "r²SCAN": 315.9, "PBEsol": 267.4, "LDA": 267.0, "HSE06": 306.9}, {"member": "n = 8 (Al28Sc12Ga8N48)", "r²SCAN+rVV10": 331.5, "r²SCAN": 339.0, "PBEsol": 293.1, "LDA": 295.2, "HSE06": 331.8}], "agreement": {"margin": 2.0, "all methods": {"on_each_member's_sign": {"agree": 3, "disagree": 0}, "on_each_pair's_order": {"agree": 3, "disagree": 0}}, "r²SCAN against r²SCAN+rVV10": {"on_each_member's_sign": {"agree": 3, "disagree": 0}, "on_each_pair's_order": {"agree": 3, "disagree": 0}, "mean_difference": 8.4, "mean_absolute_difference_as_percent_of_the_mean_size": 2.7, "mean_absolute_difference_in_changes_between_members_as_percent_of_their_mean_size": 3.7}, "PBEsol against r²SCAN+rVV10": {"on_each_member's_sign": {"agree": 3, "disagree": 0}, "on_each_pair's_order": {"agree": 3, "disagree": 0}, "mean_difference": -40.2, "mean_absolute_difference_as_percent_of_the_mean_size": 13.1, "mean_absolute_difference_in_changes_between_members_as_percent_of_their_mean_size": 7.3}, "LDA against r²SCAN+rVV10": {"on_each_member's_sign": {"agree": 3, "disagree": 0}, "on_each_pair's_order": {"agree": 3, "disagree": 0}, "mean_difference": -40.8, "mean_absolute_difference_as_percent_of_the_mean_size": 13.3, "mean_absolute_difference_in_changes_between_members_as_percent_of_their_mean_size": 19.1}, "HSE06 against r²SCAN+rVV10": {"on_each_member's_sign": {"agree": 3, "disagree": 0}, "on_each_pair's_order": {"agree": 3, "disagree": 0}, "mean_difference": -0.833, "mean_absolute_difference_as_percent_of_the_mean_size": 0.3, "mean_absolute_difference_in_changes_between_members_as_percent_of_their_mean_size": 5.1}}}, {"quantity": "the barrier on the lowest free path found, in meV per formula unit", "methods_and_checks": ["DFT, from structures that the learned potential PET-MAD proposed. Each semilocal functional has its own relaxations, and any other method is a single point on those of r²SCAN+rVV10. A film is a bulk cell, strained from its own composition's stress-free wurtzite phase. A barrier is its top over the starting state, so it leaves out the larger climb from any lower structure on the way. On a free path the rows of atoms needn't reverse in step, so its barrier depends on the cell's size. The main method is r²SCAN+rVV10. The other methods have only the saddle that is highest in the main one. Barriers have no measured values. The nearest checks against measurements follow, for r²SCAN+rVV10. The steepest slope of a uniform reversal's energy against its polarisation, in stress-free cells, against alloy films' coercive fields: 4.0 times as large on 9 values (mark 50%). This missed our marks. In clamped AlScN it's 6 times. Films switch by nuclei and moving walls. That slope's relative changes, against those of coercive fields: the changes are 39% off; 12 of 14 go the right way. This met our marks."], "members": [{"member": "n = 0 (Al36Sc12N48)", "r²SCAN+rVV10": 76.8, "r²SCAN": 74.4, "PBEsol": 73.4, "LDA": 75.9, "HSE06": 73.9}, {"member": "n = 4 (Al32Sc12Ga4N48)", "r²SCAN+rVV10": 76.9, "r²SCAN": 74.3, "PBEsol": 73.5, "LDA": 76.1, "HSE06": 73.9}, {"member": "n = 8 (Al28Sc12Ga8N48)", "r²SCAN+rVV10": 81.0, "r²SCAN": 77.0, "PBEsol": 77.9, "LDA": 81.3, "HSE06": 75.8}], "agreement": {"margin": 2.0, "all methods": {"on_each_member's_sign": {"agree": 3, "disagree": 0}, "on_each_pair's_order": {"agree": 0, "disagree": 0, "too_close_to_tell": 3}}, "r²SCAN against r²SCAN+rVV10": {"on_each_member's_sign": {"agree": 3, "disagree": 0}, "on_each_pair's_order": {"agree": 2, "disagree": 0, "too_close_to_tell": 1}, "mean_difference": -3.0, "mean_absolute_difference_as_percent_of_the_mean_size": 3.8, "mean_absolute_difference_in_changes_between_members_as_percent_of_their_mean_size": 38.1}, "PBEsol against r²SCAN+rVV10": {"on_each_member's_sign": {"agree": 3, "disagree": 0}, "on_each_pair's_order": {"agree": 2, "disagree": 0, "too_close_to_tell": 1}, "mean_difference": -3.3, "mean_absolute_difference_as_percent_of_the_mean_size": 4.2, "mean_absolute_difference_in_changes_between_members_as_percent_of_their_mean_size": 7.1}, "LDA against r²SCAN+rVV10": {"on_each_member's_sign": {"agree": 3, "disagree": 0}, "on_each_pair's_order": {"agree": 2, "disagree": 0, "too_close_to_tell": 1}, "mean_difference": -0.467, "mean_absolute_difference_as_percent_of_the_mean_size": 0.9, "mean_absolute_difference_in_changes_between_members_as_percent_of_their_mean_size": 28.6}, "HSE06 against r²SCAN+rVV10": {"on_each_member's_sign": {"agree": 3, "disagree": 0}, "on_each_pair's_order": {"agree": 0, "disagree": 0, "too_close_to_tell": 3}, "mean_difference": -3.7, "mean_absolute_difference_as_percent_of_the_mean_size": 4.7, "mean_absolute_difference_in_changes_between_members_as_percent_of_their_mean_size": 54.8}}}, {"quantity": "the polarisation that reverses by the layered hexagonal structure, in μC/cm²", "methods_and_checks": ["DFT, from structures that the learned potential PET-MAD proposed. Each semilocal functional has its own relaxations, and any other method is a single point on those of r²SCAN+rVV10. A film is a bulk cell, strained from its own composition's stress-free wurtzite phase. The nearest checks against measurements follow, for r²SCAN+rVV10. The polarisation, against the remanent one of AlScN, AlBN, AlYN, AlGdN, GaScN and ZnMgO films: 7% off on 15 values (mark 10%); the changes are 37% off; 6 of 6 go the right way. This met our marks."], "members": [{"member": "n = 0 (Al36Sc12N48)", "r²SCAN+rVV10": 116.9, "r²SCAN": 117.2, "PBEsol": 115.6, "LDA": 116.6}, {"member": "n = 4 (Al32Sc12Ga4N48)", "r²SCAN+rVV10": 118.2, "r²SCAN": 118.4, "PBEsol": 117.1, "LDA": 118.4}, {"member": "n = 8 (Al28Sc12Ga8N48)", "r²SCAN+rVV10": 119.2, "r²SCAN": 119.3, "PBEsol": 118.4, "LDA": 119.8}], "agreement": {"margin": 0.3, "all methods": {"on_each_member's_sign": {"agree": 3, "disagree": 0}, "on_each_pair's_order": {"agree": 3, "disagree": 0}}, "r²SCAN against r²SCAN+rVV10": {"on_each_member's_sign": {"agree": 3, "disagree": 0}, "on_each_pair's_order": {"agree": 3, "disagree": 0}, "mean_difference": 0.2, "mean_absolute_difference_as_percent_of_the_mean_size": 0.2, "mean_absolute_difference_in_changes_between_members_as_percent_of_their_mean_size": 8.7}, "PBEsol against r²SCAN+rVV10": {"on_each_member's_sign": {"agree": 3, "disagree": 0}, "on_each_pair's_order": {"agree": 3, "disagree": 0}, "mean_difference": -1.07, "mean_absolute_difference_as_percent_of_the_mean_size": 0.9, "mean_absolute_difference_in_changes_between_members_as_percent_of_their_mean_size": 21.7}, "LDA against r²SCAN+rVV10": {"on_each_member's_sign": {"agree": 3, "disagree": 0}, "on_each_pair's_order": {"agree": 3, "disagree": 0}, "mean_difference": 0.167, "mean_absolute_difference_as_percent_of_the_mean_size": 0.3, "mean_absolute_difference_in_changes_between_members_as_percent_of_their_mean_size": 39.1}}}]}